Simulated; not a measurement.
{"formula": "MnAl2I2Cl6", "space_group": "C2/m", "property": "effective masses", "method": {"name": "r²SCAN+U+rVV10 without spin–orbit coupling or phonons, as the bare bands' conductivity masses, averaged over each edge's carriers at 300 K", "program": "The DFT code and BoltzTraP2 26.3.1"}, "notes": ["A carrier's mass is the harmonic mean over directions.", "The distance to the next band is the least at one k-point, among the states within 0.1 eV of the edge.", "Spin–orbit coupling on its heavy atoms can change the masses markedly.", "The moments are held in their order, which a real crystal may have lost at 300 K. Another order, even of nearly the same energy, can halve or double a heavy mass.", "Values are capped at 50 mₑ. A heavier mass is only rough, and the interpolation's noise can make it far too light.", "These masses can depend strongly on the U, and with the same U two codes differed by a quarter in one of our tests. Real carriers in such a crystal may hop as small polarons, which are left out.", "The remaining notes are on the crystal's structure and ground state.", "In our tests on five chlorides and bromides, the gap in r²SCAN with a U was up to 1.5 eV too narrow.", "With spin–orbit coupling a gap in r²SCAN+U+rVV10 is usually too narrow, so it needn't be nearer the real one than the gap without.", "r²SCAN+U+rVV10 can choose the wrong magnetic order, or give one to a crystal that really has none."], "caution": "Some of these results are doubtful; see the notes after them.", "values": {"electron_mass_mₑ": "over 50", "electron_masses_by_direction_mₑ": {"at 24° from [101]": 50, "along b": "over 50", "at 10° from [10−1]": "over 50"}, "electron_density_of_states_mass_mₑ": 13, "effective_density_of_conduction_states_at_300_K_per_cm3": 1.2e+21, "distance_to_the_next_conduction_band_of_its_spin_eV": 0.12, "hole_mass_mₑ": 16, "hole_masses_by_direction_mₑ": {"at 4° from the normal to the ab plane": 14, "along b": 16, "at 4° from a": 20}, "hole_density_of_states_mass_mₑ": 11, "effective_density_of_valence_states_at_300_K_per_cm3": 8.8e+20, "distance_to_the_next_valence_band_of_its_spin_eV": 0.11}, "structure": {"cell": {"a": 12.309, "b": 8.647, "c": 6.562, "beta": 99.09}, "sites": [["Mn", "2a", 0, 0, 0], ["Al", "4i", 0.1889, 0, 0.6912], ["I", "4i", 0.2, 0, 0.3076], ["Cl", "4i", 0.3533, 0, 0.8386], ["Cl", "8j", 0.0919, 0.1914, 0.7845]], "relaxed_in": "r²SCAN+U+rVV10 (U = 1.7 eV on Mn)", "starting_structure": "a calculated one from the Open Quantum Materials Database"}, "ground_state": {"method": "r²SCAN+U+rVV10", "program": "dft", "energy_above_hull_meV_per_atom": 71, "magnetic_order": "antiferromagnetic"}, "notes_on_the_results": {"notes": ["Electrons: 49.6 mₑ at 24° from [101], 70 along b and 710 at 10° from [10−1], with a harmonic mean of 84. Their density-of-states mass, with all bands and valleys, is 13.2 mₑ. At the edge's own wavevector, the next band of its spin lies 0.19 eV higher. Among the states within 0.1 eV of the edge, that vertical distance falls to about 0.12 eV.", "The magnetic cell is twice as large as the crystal's primitive cell. That folds the bands, so the next band can be the same one, brought from another wavevector.", "The remaining notes are on the crystal's structure and ground state.", "The crystal's relaxation moved far from the starting structure."], "on_the_method": {"known_error": "We have no test on magnets or on bands as narrow as its electrons' and holes', whose masses depend strongly on the functional and the U, and whose real carriers often hop as small polarons."}}, "run_times": {"this_property": ["r²SCAN+U+rVV10 single point with band energies, 4 runs (22 atoms, 72 k-points, spin-polarised): from 47 s (bands at 32 k-points) to 4.1 min (bands at 320 k-points) on 16 vCPUs, summing to 7.6 min.", "BoltzTraP2, band interpolation and Boltzmann transport (22 atoms, 18 bands, 154 irreducible k-points): 4 s on 4 vCPUs (AMD EPYC).", "Together these used 2.0 vCPU-hours."]}}